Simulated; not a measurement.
{"formula": "AsP5", "space_group": "Cm", "property": "infrared spectrum", "method": {"name": "r²SCAN+rVV10, from the harmonic vibrations at Γ and the Born charges, with the response to a field in r²SCAN", "program": "dft", "known_error": "In our tests of r²SCAN on 200 measured infrared and Raman lines of 41 crystals, half of the frequencies were within 1.6% and nine in ten within 7%, soft ones worst, but no intensity was compared with a measurement."}, "notes": ["By symmetry, the optical modes are 10A′ + 5A″, seen in both Raman and infrared spectra.", "Only a few kinds of bond are examined in naming a mode's motion, so it may also stretch others.", "The lines are at their harmonic, transverse frequencies. Stability away from Γ wasn't calculated. Intensities are areas, averaged over directions and for a mole of the formula as it's written. A relative one has the largest as 100. Brackets give the direction of the field that is absorbed. Only the main shares of the kinetic energy are given."], "caution": "The crystal's structure or ground state is in some doubt; see the notes after the results.", "structure": {"cell": {"a": 10.765, "b": 3.351, "c": 8.118, "beta": 121.87}, "sites": [["As", "2a", 0, 0, 0], ["P", "2a", 0.0369, 0, 0.4886], ["P", "2a", 0.2589, 0, 0.1387], ["P", "2a", 0.4263, 0, 0.7675], ["P", "2a", 0.6025, 0, 0.701], ["P", "2a", 0.7919, 0, 0.3449]], "relaxed_in": "r²SCAN+rVV10", "starting_structure": "a calculated one from the Alexandria database"}, "values": {"infrared_active_lines": 15, "strongest_line_cm-1": 325, "its_intensity_km_per_mol": 41.6, "total_intensity_km_per_mol": 100, "highest_polar_longitudinal_frequency_cm-1": 479, "lines": [{"frequency_cm-1": 87, "symmetry": "A′ (⊥ b)", "relative_intensity": 14, "raman_active": true, "kinetic_energy": "P 87%"}, {"frequency_cm-1": 129, "symmetry": "A″ (∥ b)", "relative_intensity": 2, "raman_active": true, "kinetic_energy": "P 63%, As 37%"}, {"frequency_cm-1": 134, "symmetry": "A′ (⊥ b)", "relative_intensity": 5, "raman_active": true, "kinetic_energy": "P 66%, As 34%"}, {"frequency_cm-1": 159, "symmetry": "A″ (∥ b)", "relative_intensity": 0, "raman_active": true, "kinetic_energy": "P 94%"}, {"frequency_cm-1": 173, "symmetry": "A′ (⊥ b)", "relative_intensity": 12, "raman_active": true, "kinetic_energy": "P 64%, As 36%"}, {"frequency_cm-1": 212, "symmetry": "A′ (⊥ b)", "relative_intensity": 2, "raman_active": true, "kinetic_energy": "P 96%"}, {"frequency_cm-1": 325, "symmetry": "A′ (⊥ b)", "relative_intensity": 100, "raman_active": true, "kinetic_energy": "P 77%, As 23%", "motion": "stretches As–P"}, {"frequency_cm-1": 350, "symmetry": "A″ (∥ b)", "relative_intensity": 17, "raman_active": true, "kinetic_energy": "P 76%, As 24%", "motion": "stretches As–P"}, {"frequency_cm-1": 370, "symmetry": "A′ (⊥ b)", "relative_intensity": 18, "raman_active": true, "kinetic_energy": "P 81%, As 19%", "motion": "stretches As–P"}, {"frequency_cm-1": 400, "symmetry": "A″ (∥ b)", "relative_intensity": 0, "raman_active": true, "kinetic_energy": "P 100%", "motion": "stretches P–P"}, {"frequency_cm-1": 409, "symmetry": "A′ (⊥ b)", "relative_intensity": 21, "raman_active": true, "kinetic_energy": "P 96%", "motion": "stretches P–P"}, {"frequency_cm-1": 419, "symmetry": "A″ (∥ b)", "relative_intensity": 0, "raman_active": true, "kinetic_energy": "P 100%", "motion": "stretches P–P"}, {"frequency_cm-1": 431, "symmetry": "A′ (⊥ b)", "relative_intensity": 23, "raman_active": true, "kinetic_energy": "P 99%", "motion": "stretches P–P"}, {"frequency_cm-1": 461, "symmetry": "A′ (⊥ b)", "relative_intensity": 5, "raman_active": true, "kinetic_energy": "P 100%", "motion": "stretches P–P"}, {"frequency_cm-1": 478, "symmetry": "A′ (⊥ b)", "relative_intensity": 24, "raman_active": true, "kinetic_energy": "P 99%", "motion": "stretches P–P"}]}, "ground_state": {"method": "r²SCAN+rVV10", "program": "dft", "energy_above_hull_meV_per_atom": 30, "magnetic_order": "none"}, "notes_on_the_results": {"notes": ["The Born charges, as means over directions and each element's atoms, are 0.70 for As and −0.14 for P. A line's dipole needn't follow from the mean Born charges, since their principal values run from 0.52 to 1.04 for As and from −0.83 to 0.56 for P.", "The remaining notes are on the crystal's structure and ground state.", "In r²SCAN+rVV10, a gap as narrow as this crystal's is often half the real one, or less."]}, "run_times": {"this_property": ["r²SCAN+rVV10 finite-difference Γ-point phonons with their ground state (6 atoms, 300 k-points): 1.7 min on 16 vCPUs (Intel Xeon).", "r²SCAN DFPT permittivity and Born charges with their ground state (6 atoms, 300 k-points, further k-points of its own for the field's response): 51 s on 16 vCPUs (AMD EPYC).", "Together these used 41 vCPU-minutes."]}}